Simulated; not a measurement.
{"formula": "Sc4C2SbS", "space_group": "P-6m2", "property": "Bader charges", "method": {"name": "r²SCAN, with Bader's analysis of the density", "program": "our DFT code", "known_error": "In our tests on over 100 crystals, our DFT code's and VASP's mean charges of an element differed by 0.01 e in the median, and by about 0.3 e at most, in perchlorates, where our DFT code's match a calculation with all the electrons."}, "notes": ["Sites are numbered by element in the order of the structure's list, and are given only where an element's atoms differ by 0.05 e or more.", "A Bader charge is not an oxidation state: in a salt it's usually smaller, and in an alloy it also counts how the atoms share the space.", "Our own script averages the atoms' charges, and gives any maximum of the density on a bond between two like atoms of a non-metal or metalloid to those atoms.", "Electrons between the atoms, as in an electride, count as an atom's unless the density has a maximum there.", "The values leave out spin–orbit coupling."], "values": {"mean_charges_e": {"Sc": 1.71, "C": -2.21, "Sb": -1.04, "S": -1.4}, "charges_of_unlike_sites_e": {"Sc1": 1.76, "Sc2": 1.66}, "mean_basin_volumes_Å3": {"Sc": 10.2, "C": 18.4, "Sb": 32.4, "S": 23.4}}, "structure": {"cell": {"a": 3.436, "c": 13.053}, "sites": [["Sc", "2g", 0, 0, 0.366], ["Sc", "2h", "1/3", "2/3", 0.181], ["C", "2i", "2/3", "1/3", 0.2703], ["Sb", "1a", 0, 0, 0], ["S", "1d", "1/3", "2/3", 0.5]], "relaxed_in": "r²SCAN", "starting_structure": "a calculated one from the Open Quantum Materials Database"}, "ground_state": {"method": "r²SCAN", "program": "our DFT code", "energy_above_hull_meV_per_atom": 1, "magnetic_order": "none"}, "run_times": {"this_property": ["Our DFT code, r²SCAN single point with Bader charges (8 atoms, 784 k-points): 16 s on 4 vCPUs (AMD EPYC)."]}}